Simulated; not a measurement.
{"formula": "C12H19NO6", "space_group": "P2_1", "property": "band gap", "method": {"name": "HSE06, without phonons or spin–orbit coupling, but for the values that name the coupling", "program": "dft", "known_error": "In our tests on crystals of molecules or rare-gas atoms, HSE06's gap was 2 to 4.6 eV narrower than our G₀W₀'s and 3.8 narrower than one measured band gap, though 0.3 above one edge of absorption."}, "notes": ["Coordinates of k are in the reciprocal axes of the conventional cell."], "values": {"band_gap_eV": 5.09, "gap_type": "direct", "valence_top_at": "Γ", "conduction_bottom_at": "Γ", "least_direct_gap_eV": 5.09, "band_gap_with_spin_orbit_eV": 5.09}, "structure": {"cell": {"a": 9.646, "b": 6.077, "c": 11.425, "beta": 111.85}, "sites": [["C", "2a", 0.0115, 0.0185, 0.1097], ["C", "2a", 0.0515, 0.8428, 0.1991], ["C", "2a", 0.0688, 0.2062, 0.8334], ["C", "2a", 0.1038, 1, 0.781], ["C", "2a", 0.131, 0.4784, 0.9702], ["C", "2a", 0.159, 0.6877, 0.5868], ["C", "2a", 0.252, 0.5209, 0.547], ["C", "2a", 0.2629, 0.8668, 0.6659], ["C", "2a", 0.3792, 0.7539, 0.7801], ["C", "2a", 0.376, 0.4787, 0.4065], ["C", "2a", 0.429, 0.9477, 0.1542], ["C", "2a", 0.4637, 0.5784, 0.7369], ["H", "2a", 0.0284, 0.1732, 0.5639], ["H", "2a", -0.0002, 0.9125, 0.729], ["H", "2a", 0.0785, 0.158, 0.1052], ["H", "2a", 0.11, 0.596, 0.6452], ["H", "2a", 0.1532, 0.8216, 0.2806], ["H", "2a", 0.1689, 0.8935, 0.86], ["H", "2a", 0.2081, 0.5615, 0.0518], ["H", "2a", 0.182, 0.3831, 0.4965], ["H", "2a", 0.252, 0.1773, 0.7275], ["H", "2a", 0.2883, 0.3704, 0.3442], ["H", "2a", 0.3207, 0.9408, 0.6092], ["H", "2a", 0.324, 0.6718, 0.8366], ["H", "2a", 0.3492, 0.0597, 0.0885], ["H", "2a", 0.3672, 0.8321, 0.1902], ["H", "2a", 0.4229, 0.576, 0.35], ["H", "2a", 0.4646, 0.3782, 0.4729], ["H", "2a", 0.4734, 0.1809, 0.8773], ["H", "2a", 0.5012, 0.8764, 0.9455], ["H", "2a", 0.4718, 0.161, 0.3118], ["O", "2a", 0.0479, 0.784, 0.4828], ["O", "2a", 0.1817, 0.2887, 0.9368], ["O", "2a", 0.3151, 0.628, 0.4701], ["O", "2a", 0.363, 0.4233, 0.6541], ["O", "2a", 0.4836, 0.9109, 0.8564], ["O", "2a", 0.4943, 0.3314, 0.9114], ["N", "2a", 0.1813, 0.0479, 0.6949]], "relaxed_in": "r²SCAN+rVV10", "starting_structure": "a measured one from the Crystallography Open Database"}, "ground_state": {"method": "r²SCAN+rVV10", "program": "dft", "energy_above_hull_meV_per_atom": 230, "band_gap_eV": 4.2, "magnetic_order": "none"}, "notes_on_the_results": {"notes": ["The valence bands are as high at the zone-boundary point k = (0.5, 0, 0), to within 0.01 eV.", "Spin–orbit coupling doesn't change the gap in r²SCAN on this structure, and so is taken not to change HSE06's."]}, "run_times": {"this_property": ["HSE06 single point with band energies (76 atoms, 12 k-points, bands at 6 k-points): 42 s on 16 vCPUs (Intel Xeon).", "r²SCAN single point, 2 runs (76 atoms): 12 s (16 k-points) and 46 s (72 k-points) on 16 vCPUs.", "r²SCAN single point with band energies, 2 runs (76 atoms, 16 k-points): 32 s (bands at 55 k-points) and 33 s (bands at 10 k-points) on 16 vCPUs.", "r²SCAN+SOC single point with band energies (76 atoms, 16 k-points, with a search for the band edges over many further k-points): 1.9 min on 16 vCPUs (AMD EPYC).", "Together these used 74 vCPU-minutes.", "Of these, the runs added for a study of the band edges with spin–orbit coupling (methods run: r²SCAN, r²SCAN+SOC) used 63 vCPU-minutes.", "A calculation may also rest on runs that weren't added for it."]}}